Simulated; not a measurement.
{"formula": "TiRh8", "space_group": "I4/mmm", "property": "relaxed structure and formation energy", "method": {"name": "r²SCAN", "program": "dft", "known_error": "On alloys and other crystals with few anions or none in our tests, it missed measured formation enthalpies by 0.05 eV per atom and volumes by 1.5% on average. Its competing phases and elements may have used any of our builds. Put on one zero, their energies agreed within 0.13 meV per atom in nine of ten, but about one magnetic run in fifty ended in another state."}, "notes": ["A learned potential took the relaxation's first steps, and DFT finished it. No distortion of lower symmetry was looked for, except any that an order of spins or orbitals brings, so the crystal may be unstable against one.", "The hull is built from a list of measured and predicted phases of these elements, in the same method. Most of those were relaxed by a learned potential and then loosely by DFT, which in a few left the potential's cell as it was.", "In our tests the cohesive energies of 22 transition metals missed by 0.4 eV per atom on average, and a compound carries its elements' errors in proportion.", "The states at the Fermi level are averaged over about 0.1 eV.", "A label such as Rh1 counts that element's sites, in the structure's order.", "The formation energy is relative to ω-Ti (lower in r²SCAN than its usual form) and fcc Rh.", "Our list of phases has no other structure of this formula, so none was compared."], "structure": {"cell": {"a": 8.095, "c": 3.806}, "sites": [["Ti", "2a", 0, 0, 0], ["Rh", "8h", 0.3356, 0.3356, 0], ["Rh", "8i", 0.3321, 0, 0]], "relaxed_in": "r²SCAN", "before_relaxation": {"source": "a calculated one from the Alexandria database", "space_group": "I4/mmm", "cell": {"a": 8.173, "c": 3.848}, "sites": [["Ti", "2a", 0, 0, 0], ["Rh", "8h", 0.3355, 0.3355, 0], ["Rh", "8i", 0.3318, 0, 0]]}}, "values": {"formation_energy_eV_per_atom": -0.274, "energy_above_hull_meV_per_atom": 41, "cohesive_energy_eV_per_atom": 5.63, "band_gap_eV": 0.0, "states_at_fermi_level_per_eV_per_atom": 1.06, "unenhanced_sommerfeld_coefficient_mJ_per_K2_per_mol_of_atoms": 2.5, "density_g_per_cm3": 11.6, "volume_Å3_per_atom": 13.86, "magnetic_order": "none", "dimensions_of_bonding": 3, "is_polar": false, "nearest_neighbours_Å": {"Rh–Rh": 2.66, "Ti–Rh": 2.68}, "neighbours": {"Ti": "12 Rh (8 at 2.68 and 4 at 2.69 Å) [cuboctahedron]", "Rh1": "10 Rh at 2.66 to 2.73 Å and 2 Ti at 2.68 Å [cuboctahedron]", "Rh2": "1 Ti at 2.69 Å and 11 Rh (4 at 2.69, 4 at 2.70 and 3 at 2.72 Å) [cuboctahedron]"}, "shortest_distances_of_other_pairs_Å": {"Ti–Ti": 3.81}, "lowest_mixture_of_other_formulas": [{"formula": "TiRh7", "space_group": "Fm-3m", "share_of_atoms": 0.889, "formation_energy_eV_per_atom": -0.354, "structure_is_from": "Alexandria"}, {"formula": "Rh", "share_of_atoms": 0.111}], "energy_above_that_mixture_meV_per_atom": 41}, "notes_on_the_results": {"notes": ["The relaxed crystal is itself among the listed phases, one from Alexandria.", "No lower state came from starting with parallel or opposed spins."]}, "run_times": {"relaxation_and_ground_state": ["The learned potential PET-MAD, first guess at the structure, which DFT may not use (9 atoms): 11 s on 4 vCPUs (AMD EPYC).", "r²SCAN single point, 14 runs: from 4 s (9 atoms, 320 k-points, light settings) to 29 s (18 atoms, 160 k-points, spin-polarised, light settings) on 4 vCPUs, summing to 3.6 min.", "r²SCAN single point, 4 runs (spin-polarised, light settings): from 6 s to 21 s (both of those: 9 atoms, 320 k-points) on 16 vCPUs, summing to 48 s.", "r²SCAN relaxation (9 atoms, 320 k-points, 6 steps): 11 s on 4 vCPUs (AMD EPYC 9R45).", "r²SCAN single point with band energies (9 atoms, 360 k-points, bands at 159 k-points): 20 s on 4 vCPUs (Intel Xeon Platinum 8488C).", "Together these used 30 vCPU-minutes."]}}